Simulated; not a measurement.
{"formula": "TlY(BO3)2", "space_group": "R-3", "property": "effective masses", "method": {"name": "r²SCAN without spin–orbit coupling or phonons, as the bare bands' conductivity masses, averaged over each edge's carriers at 300 K", "program": "The DFT code and BoltzTraP2 26.3.1", "known_error": "In our tests against HSE06 with spin–orbit coupling, r²SCAN's mean masses were 8% off for the electrons of 12 semiconductors and 13% off for the holes of nine, which were mostly too light."}, "notes": ["A carrier's mass is the harmonic mean over directions.", "The distance to the next band is the least at one k-point, among the states within 0.1 eV of the edge.", "Coordinates of k are in the reciprocal axes of the conventional cell.", "The remaining notes are on the crystal's structure and ground state.", "The gap in r²SCAN is typically 20 to 30% too narrow, by our tests."], "values": {"electron_mass_mₑ": 0.87, "electron_masses_by_direction_mₑ": {"in the ab plane": 0.69, "along c": 1.8}, "electron_density_of_states_mass_mₑ": 0.9, "effective_density_of_conduction_states_at_300_K_per_cm3": 2.1e+19, "conduction_bottom_at": "Γ", "distance_to_the_next_conduction_band_eV": 3.76, "hole_mass_mₑ": 1.6, "hole_masses_by_direction_mₑ": {"in the ab plane": 1.3, "along c": 2.7}, "hole_density_of_states_mass_mₑ": 4.1, "effective_density_of_valence_states_at_300_K_per_cm3": 2.1e+20, "valence_top_at": "zone-boundary point k = (0.5, 0, 0.5)", "distance_to_the_next_valence_band_eV": 0.34}, "structure": {"cell": {"a": 4.979, "c": 16.375}, "sites": [["Tl", "3a", 0, 0, 0], ["Y", "3b", 0, 0, 0.5], ["B", "6c", 0, 0, 0.253], ["O", "18f", 0.0037, 0.2784, 0.2512]], "relaxed_in": "r²SCAN", "starting_structure": "a calculated one, made by putting other elements into a structure from the Materials Project or the Crystallography Open Database and relaxing it with the learned potential PET-OMat"}, "ground_state": {"method": "r²SCAN", "program": "dft", "energy_above_hull_meV_per_atom": 13, "magnetic_order": "none"}, "run_times": {"this_property": ["r²SCAN single point with band energies (10 atoms, 81 k-points, bands at 114 k-points): 15 s on 4 vCPUs (Intel Xeon).", "r²SCAN single point with band energies, 4 runs (10 atoms, 81 k-points): from 7 s (bands at 320 k-points) to 13 s (bands at 258 k-points) on 16 vCPUs (Intel Xeon), summing to 38 s.", "BoltzTraP2, band interpolation and Boltzmann transport (10 atoms, 3 bands, 623 irreducible k-points): 9 s on 4 vCPUs (AMD EPYC).", "Together these used 12 vCPU-minutes."]}}